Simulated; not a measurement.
{"formula": "Zr3Ru2Rh", "space_group": "P4/mmm", "property": "Mössbauer parameters", "of": {"nucleus": "99Ru"}, "method": {"name": "r²SCAN", "program": "dft", "known_error": "In our tests its isomer shifts missed 11 measured ones by 0.06 mm/s on average, of a range of 1.9."}, "notes": ["The parameters are for atoms at rest. Velocities are for the γ ray of 89.4 keV. The coupling is eQVzz, for the excited level's tabulated quadrupole moment Q of +231 mb (Stone, IAEA, INDC(NDS)-0833, 2021).", "The isomer shift is against Ru metal, from the density at the nucleus by a straight line that is fitted to the measured shifts of 11 sites. Four of those are complex ions, which we calculated in salts of our own choice. We haven't compared this nucleus's calculated couplings with measured ones."], "caution": "Some of these results are doubtful; see the notes after them.", "values": {"sites": {"Ru": {"isomer_shift_mm_per_s": -0.06, "quadrupole_coupling_mm_per_s": 0.02}}}, "structure": {"cell": {"a": 3.275, "c": 9.741}, "sites": [["Zr", "1a", 0, 0, 0], ["Zr", "2g", 0, 0, 0.3322], ["Ru", "2h", 0.5, 0.5, 0.168], ["Rh", "1d", 0.5, 0.5, 0.5]], "relaxed_in": "r²SCAN", "starting_structure": "a calculated one from the Alexandria database"}, "ground_state": {"method": "r²SCAN", "program": "dft", "energy_above_hull_meV_per_atom": 26, "magnetic_order": "none"}, "notes_on_the_results": {"notes": ["At Ru, a coarser mesh of k-points changes the quadrupole coupling by 0.01 mm/s.", "So its gradient, in 10²¹ V/m², isn't given as a value: Vzz = +0.32 along c and η = 0.", "By Löwdin's projections, Ru's d orbitals hold 7.43 electrons, and dxy + dx²−y² − (dxz + dyz)/2 − dz² is −0.01, with z along the axis of Vzz. These counts move charge from anions to cations, so they compare only between sites with like neighbours, and to about 0.03 electron. A positive imbalance makes Vzz more positive, but uneven p orbitals, which aren't counted, often outweigh it."]}, "run_times": {"this_property": ["r²SCAN single point with electric field gradients (6 atoms, 3,888 k-points): 11 s on 16 vCPUs (AMD EPYC).", "r²SCAN single point with electric field gradients (6 atoms, 1,800 k-points): 18 s on 4 vCPUs (AMD EPYC).", "r²SCAN single point (6 atoms, 864 k-points): 13 s on 4 vCPUs (AMD EPYC).", "Together these used 5.0 vCPU-minutes."]}}